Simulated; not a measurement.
{"material": "HfO2 with La on 6.25% of the cation sites and P on 6.25% of the cation sites, stress-free", "series": ["HfO2 with 2 La on cation sites and 2 X on cation sites, in a cell of 32 formula units, stress-free: the element X changes", "Fluorite oxides with 2 La on cation sites and 2 P on cation sites, in a cell of 32 formula units, stress-free: the host changes", "HfO2 with 2 X on cation sites and 2 P on cation sites, in a cell of 32 formula units, stress-free: the element X changes", "HfO2 with n La on cation sites and n P on cation sites, in a cell of 32 formula units, stress-free: the number n changes"], "method": "Plane-wave PAW DFT in our DFT code, with static nuclei, in a neutral periodic cell of 32 formula units, Hf28La2P2O64. Structures were searched with the learned potential PET-MAD, which also proposed the steps, and relaxed on r²SCAN+rVV10's forces at the k-point (¼, ¼, ¼). Values in r²SCAN, PBEsol and LDA are each relaxed again in that functional, on its own lattice, and HSE06's are single points on the r²SCAN+rVV10 structures. Energies, gaps and charges are taken on four k-points that include Γ, after a search for lower electronic states, which also tries spin in the main method, and in the others if the gap is narrow. A gap is between the last filled and the first empty level there, a defect's included. The smooth cutoff is centred at 570 eV, or 510 eV in HSE06. The cell's edges are free and its angles held, but for the monoclinic phase's own. The polar phase's long axis is a, its polar and spacer layers alternate along b, and its polar axis is c. Space groups are those of the pure oxides. Each phase was tested for a plateau by relaxing its atoms further, towards 0.001 eV/Å, and then its cell if they moved, and any fall of over 0.5 meV per formula unit was kept. The cations are in one fixed quasi-random arrangement. Coordinations are Hoppe's effective ones, with their weighted bond lengths. The search for the tetragonal phase leans against forms in which Hf and Zr lose their eighth bond, and of two searches for a sevenfold phase, one that keeps it whole is preferred to one that half collapses. Two cells' levels are lined up by the mean electrostatic potential at their O atoms. There is no vibrational, surface or interface energy.", "known_errors": ["The checks against measurements give mean differences, for r²SCAN+rVV10 unless another method is named. Our marks were set beforehand. A value's is in brackets, and changes between compositions or stresses have to be within 50% of their size, with 80% going the right way.", "The polar phase's lattice constants, against measured ones of HfO2 with Ce, Y or Zr and of ZrO2: 0.6% off on 16 values (mark 1%). This met our marks.", "The HSE06 gap, against a film of Hf0.5Zr0.5O2: 6% too high on 1 value (mark 10%). This met our marks.", "The tetragonal phase's energy over the monoclinic's at 0 K, against the heats of that change in hot HfO2 and ZrO2: 28% too high on 2 values (mark 30%); the change is 98% off. This missed our marks.", "Whether the dopants with which one lab found a high remanent polarisation (Y, La, Sr, Ba, Nd, Sm and Er) favour polar over monoclinic HfO2, at 6.25%, more than those with a low one (Al, Ga, In, Mg, Co and Ni): 42 of 42 pairs go the right way. This met our marks. The order within either group wasn't tested.", "Which way HfO2's phases move with more Y, Sr, Ba, Mg or Ce, against experiment: 5 of 6 go the right way. This met our marks. The wrong one is Mg's.", "Other dopants weren't checked, nor the effects of vacancies or strain.", "VASP's r²SCAN+rVV10 differs by 6% on 23 energies (of 36 meV per formula unit on average).", "In undoped crystals, on 33 energies (of 47 meV per formula unit on average), the differences from the RPA are 6% for r²SCAN+rVV10, 33% for r²SCAN, 13% for PBEsol, 35% for LDA and 50% for HSE06.", "A doped cell's stress-free phases are searched twice, the second time harder. So a lower form may remain.", "Another quasi-random arrangement of the dopants changed 84 energies between phases by 24% on average, and 28 meV per formula unit at most."], "doubts": ["Some of these results are doubtful; see the notes after them."], "energy_over_the_polar_phase_meV_per_formula_unit": {"monoclinic (P2₁/c)": {"r²SCAN+rVV10": -33.6, "r²SCAN": -47.0, "LDA": -37.4, "HSE06": -56.5, "methods_agree_on_the_sign": "yes among these, but the polar phase isn't kept in PBEsol"}, "antipolar orthorhombic (Pbca)": {"r²SCAN+rVV10": 13.1, "r²SCAN": 17.4, "LDA": 11.9, "HSE06": 17.5, "methods_agree_on_the_sign": "yes among these, but the polar phase isn't kept in PBEsol"}, "tetragonal (P4₂/nmc)": {"r²SCAN+rVV10": -86.9, "r²SCAN": -79.2, "LDA": -91.8, "HSE06": -80.4, "methods_agree_on_the_sign": "yes among these, but the polar phase isn't kept in PBEsol"}}, "lowest_of_these": {"r²SCAN+rVV10": "tetragonal", "r²SCAN": "tetragonal", "LDA": "tetragonal", "HSE06": "tetragonal"}, "r²SCAN+rVV10_over_the_polar_phase_in_two_other_quasi_random_arrangements_searched_once_meV_per_formula_unit": ["no polar phase was found", "no polar phase was found"], "changes": {"from": "HfO2, stress-free", "the monoclinic (P2₁/c) phase's energy over the polar phase's, in meV per formula unit": {"r²SCAN+rVV10": 10.6, "r²SCAN": 14.7, "LDA": 12.2, "HSE06": 12.8, "methods_agree_on_the_sign": "yes among these, but the polar phase isn't kept in PBEsol"}, "the antipolar orthorhombic (Pbca) phase's energy over the polar phase's, in meV per formula unit": {"r²SCAN+rVV10": 32.9, "r²SCAN": 33.4, "LDA": 30.5, "HSE06": 30.9, "methods_agree_on_the_sign": "yes among these, but the polar phase isn't kept in PBEsol"}, "the tetragonal (P4₂/nmc) phase's energy over the polar phase's, in meV per formula unit": {"r²SCAN+rVV10": -168.2, "r²SCAN": -161.9, "LDA": -160.1, "HSE06": -157.6, "methods_agree_on_the_sign": "yes among these, but the polar phase isn't kept in PBEsol"}, "the polar phase's gap, in eV": {"r²SCAN+rVV10": -0.28, "r²SCAN": -0.22, "LDA": -0.26, "HSE06": -0.28, "methods_agree_on_the_sign": "yes among these, but the polar phase isn't kept in PBEsol"}, "the polar phase's last filled and first empty levels, in eV": {"HSE06": [0.11, -0.18]}}, "phases": {"polar orthorhombic (Pca2₁)": {"search": "PET-MAD relaxed 67 starts, of which 44 kept this phase, and r²SCAN+rVV10 refined 2.", "r²SCAN+rVV10": {"a_b_c_A": [5.278, 5.078, 5.12], "volume_per_cation_site_A3": 34.31, "by_element": {"La": {"coordination": 6.7, "bond_A": 2.392, "bader_charge_e": 2.16}, "Hf": {"coordination": 6.3, "bond_A": 2.118, "bader_charge_e": 2.73}, "P": {"coordination": 4.0, "bond_A": 1.553, "bader_charge_e": 3.86}, "O": {"coordination": 2.9, "bond_A": 2.049, "bader_charge_e": -1.38}}, "mean_anion_shifts_from_fluorite_A": {"tetragonal_along_a": 0.366, "polar_along_c": 0.206, "antipolar_along_c": 0.237}, "rms_shift_from_the_pure_phase_A": 0.32}, "r²SCAN": {"a_b_c_A": [5.308, 5.092, 5.134]}, "LDA": {"a_b_c_A": [5.216, 5.035, 5.076]}, "gap_eV": {"r²SCAN+rVV10": 4.7, "r²SCAN": 4.76, "LDA": 4.11, "HSE06": 5.86}}, "monoclinic (P2₁/c)": {"search": "PET-MAD relaxed 51 starts, of which 51 kept this phase, and r²SCAN+rVV10 refined 2.", "r²SCAN+rVV10": {"a_b_c_A": [5.358, 5.165, 5.165], "angles_deg": [90.0, 90.0, 99.2], "volume_per_cation_site_A3": 35.28, "by_element": {"La": {"coordination": 6.1, "bond_A": 2.359, "bader_charge_e": 2.15}, "Hf": {"coordination": 6.4, "bond_A": 2.118, "bader_charge_e": 2.72}, "P": {"coordination": 4.0, "bond_A": 1.552, "bader_charge_e": 3.86}, "O": {"coordination": 2.9, "bond_A": 2.05, "bader_charge_e": -1.38}}}, "r²SCAN": {"a_b_c_A": [5.381, 5.189, 5.171], "angles_deg": [90.0, 90.0, 99.3]}, "PBEsol": {"a_b_c_A": [5.358, 5.168, 5.167], "angles_deg": [90.0, 90.0, 99.6]}, "LDA": {"a_b_c_A": [5.304, 5.113, 5.13], "angles_deg": [90.0, 90.0, 99.6]}, "gap_eV": {"r²SCAN+rVV10": 4.24, "r²SCAN": 4.3, "PBEsol": 3.73, "LDA": 3.66, "HSE06": 5.34}, "last_filled_and_first_empty_levels'_shifts_from_the_polar_phase_eV": {"HSE06": [-0.02, -0.54]}}, "antipolar orthorhombic (Pbca)": {"search": "PET-MAD relaxed 51 starts, of which 51 kept this phase, and r²SCAN+rVV10 refined 2.", "r²SCAN+rVV10": {"a_b_c_A": [5.243, 5.105, 5.09], "volume_per_cation_site_A3": 34.06, "by_element": {"La": {"coordination": 6.7, "bond_A": 2.399, "bader_charge_e": 2.18}, "Hf": {"coordination": 6.5, "bond_A": 2.125, "bader_charge_e": 2.73}, "P": {"coordination": 4.0, "bond_A": 1.553, "bader_charge_e": 3.86}, "O": {"coordination": 3.0, "bond_A": 2.057, "bader_charge_e": -1.38}}}, "r²SCAN": {"a_b_c_A": [5.258, 5.122, 5.105]}, "PBEsol": {"a_b_c_A": [5.241, 5.103, 5.089]}, "LDA": {"a_b_c_A": [5.192, 5.054, 5.044]}, "gap_eV": {"r²SCAN+rVV10": 4.35, "r²SCAN": 4.37, "PBEsol": 3.81, "LDA": 3.76, "HSE06": 5.52}, "last_filled_and_first_empty_levels'_shifts_from_the_polar_phase_eV": {"HSE06": [0.24, -0.1]}}, "tetragonal (P4₂/nmc)": {"search": "PET-MAD relaxed 51 starts, of which 51 kept this phase, and r²SCAN+rVV10 refined 4.", "r²SCAN+rVV10": {"a_b_c_A": [5.196, 5.108, 5.087], "volume_per_cation_site_A3": 33.75, "by_element": {"La": {"coordination": 7.7, "bond_A": 2.423, "bader_charge_e": 2.17}, "Hf": {"coordination": 6.3, "bond_A": 2.123, "bader_charge_e": 2.73}, "P": {"coordination": 4.0, "bond_A": 1.559, "bader_charge_e": 3.88}, "O": {"coordination": 2.9, "bond_A": 2.057, "bader_charge_e": -1.39}}, "rms_shift_from_the_pure_phase_A": 0.33, "share_of_Hf_and_Zr_with_eight_bonds_of_those_that_vacancies_allow": 0.54}, "r²SCAN": {"a_b_c_A": [5.216, 5.122, 5.099]}, "PBEsol": {"a_b_c_A": [5.19, 5.109, 5.084]}, "LDA": {"a_b_c_A": [5.134, 5.065, 5.042]}, "gap_eV": {"r²SCAN+rVV10": 4.92, "r²SCAN": 4.93, "PBEsol": 4.39, "LDA": 4.38, "HSE06": 6.12}, "last_filled_and_first_empty_levels'_shifts_from_the_polar_phase_eV": {"HSE06": [-0.1, 0.17]}}, "non-polar orthorhombic (Pbcn)": {"search": "PET-MAD relaxed 51 starts, of which 33 kept this phase, and r²SCAN+rVV10 refined 2.", "not_found": "In r²SCAN+rVV10 it relaxed to a structure nearer to the tetragonal phase. It ended 0.33 Å rms from the pure tetragonal phase, with 0 atoms over 0.7 Å from its sites, and 13% of the way to the monoclinic phase. That end lies at -86.9 meV per formula unit from the polar phase."}}, "r²SCAN+rVV10_structure_of_the_polar_phase": {"cell_A": [[10.557, 0.0, 0.0], [0.0, 10.156, 0.0], [0.0, 0.0, 10.24]], "fractional_positions": {"La": "0.0074 0.9969 0.0098; 0.5098 0.5079 0.5134", "Hf": "0.0161 0.0100 0.4909; 0.9849 0.2492 0.2605; 0.9827 0.2442 0.7493; 0.0127 0.5218 0.9910; 0.0280 0.5125 0.5009; 0.9833 0.7400 0.2437; 0.9871 0.7588 0.7503; 0.2395 0.0171 0.2448; 0.2261 0.0155 0.7492; 0.2635 0.2423 0.9984; 0.2776 0.2220 0.5021; 0.2345 0.4914 0.7614; 0.2657 0.7370 0.9904; 0.2535 0.7464 0.4749; 0.5066 0.0079 0.0085; 0.5216 0.0022 0.4908; 0.5019 0.2489 0.2552; 0.4840 0.2341 0.7581; 0.5116 0.5171 0.9926; 0.5033 0.7452 0.2396; 0.7430 0.0075 0.2504; 0.7366 0.9984 0.7633; 0.7686 0.2472 0.0066; 0.7690 0.2405 0.5058; 0.7363 0.5106 0.2471; 0.7342 0.4965 0.7638; 0.7576 0.7351 0.9863; 0.7747 0.7379 0.4949", "P": "0.2352 0.4551 0.2839; 0.4434 0.8030 0.7221", "O": "0.1397 0.1646 0.1355; 0.1239 0.1489 0.3767; 0.1365 0.1435 0.6244; 0.1238 0.1521 0.8699; 0.1012 0.4492 0.2154; 0.1967 0.3969 0.4209; 0.0709 0.4049 0.6754; 0.1704 0.4055 0.9411; 0.1146 0.6785 0.0953; 0.1002 0.6652 0.3850; 0.1983 0.6062 0.6027; 0.1075 0.6316 0.8499; 0.0837 0.9107 0.2047; 0.1882 0.9201 0.4260; 0.0759 0.9008 0.6517; 0.1685 0.8812 0.8857; 0.3917 0.1384 0.1285; 0.3758 0.0845 0.3766; 0.3886 0.1022 0.6283; 0.3580 0.0970 0.8825; 0.3173 0.3647 0.1980; 0.4335 0.3148 0.4267; 0.3278 0.3446 0.6668; 0.4226 0.3411 0.9244; 0.4051 0.6466 0.1067; 0.3148 0.5782 0.3281; 0.4442 0.6636 0.6734; 0.3498 0.5859 0.8880; 0.3341 0.8901 0.1155; 0.4247 0.8165 0.4097; 0.3209 0.8574 0.6523; 0.4248 0.8365 0.8680; 0.6389 0.1404 0.1254; 0.6210 0.1347 0.3744; 0.6403 0.1207 0.6239; 0.6041 0.1355 0.8790; 0.5675 0.4125 0.1721; 0.6871 0.3870 0.4040; 0.5802 0.3867 0.6949; 0.6756 0.4013 0.9378; 0.6416 0.6445 0.1222; 0.6230 0.6466 0.3640; 0.6889 0.6070 0.6117; 0.6219 0.6339 0.8757; 0.5754 0.9120 0.1762; 0.6744 0.8993 0.4186; 0.5550 0.8871 0.6699; 0.6610 0.9039 0.9287; 0.8790 0.1236 0.1407; 0.8701 0.1164 0.3769; 0.8946 0.1073 0.6255; 0.8504 0.1221 0.8706; 0.8424 0.3595 0.1701; 0.9407 0.3457 0.4312; 0.8250 0.3451 0.6700; 0.9285 0.3496 0.9220; 0.8810 0.6101 0.1163; 0.8685 0.6044 0.3676; 0.9311 0.6373 0.6087; 0.8696 0.6067 0.8672; 0.8306 0.8552 0.1528; 0.9222 0.8569 0.4073; 0.8125 0.8510 0.6583; 0.8916 0.8537 0.8882"}}, "notes_on_the_results": {"doubts": ["The cell that is listed as the polar phase is strongly distorted, and lies 25% of the way to the tetragonal phase. The other energies count from it.", "In PBEsol, the polar phase distorted past our own limits for counting it as that phase, or changed its variant. It ended 0.33 Å rms from the pure polar phase, with 6 atoms over 0.7 Å from its sites, and 26% of the way to the tetragonal phase.", "The cell that is listed as tetragonal is so only on average. It has distorted with the cell's own period, and only 54% of the Hf and Zr that could have eight bonds keep them. An undistorted tetragonal phase would lie higher."]}, "run_times": ["one phase's search with PET-MAD, and its r²SCAN+rVV10 relaxations in our DFT code, 20 runs (96 atoms): 181 to 1,064 s each on 8 vCPUs (AMD EPYC, AMD EPYC 9755, Intel Xeon, Intel Xeon 6975P-C).", "tighter r²SCAN+rVV10 relaxations of the phases in our DFT code, 9 runs (96 atoms): 79 to 118 s each on 8 vCPUs (AMD EPYC 9755).", "r²SCAN+rVV10 single points in our DFT code, with a search for lower electronic states and Bader charges (96 atoms): 2,152 s on 8 vCPUs (AMD EPYC 9755).", "the phases, bands and saddle relaxed again in r²SCAN, in our DFT code, with steps from PET-MAD (96 atoms): 2,145 s on 8 vCPUs (AMD EPYC 9755).", "tighter r²SCAN relaxations of the phases in our DFT code (96 atoms): 485 s on 8 vCPUs (AMD EPYC 9755).", "r²SCAN single points in our DFT code, with a search for lower electronic states (96 atoms): 929 s on 8 vCPUs (AMD EPYC 9755).", "the phases, bands and saddle relaxed again in PBEsol, in our DFT code, with steps from PET-MAD (96 atoms): 214 s on 8 vCPUs (AMD EPYC 9755).", "tighter PBEsol relaxations of the phases in our DFT code (96 atoms): 184 s on 8 vCPUs (AMD EPYC 9755).", "PBEsol single points in our DFT code, with a search for lower electronic states (96 atoms): 111 s on 8 vCPUs (AMD EPYC 9755).", "the phases, bands and saddle relaxed again in LDA, in our DFT code, with steps from PET-MAD (96 atoms): 1,920 s on 8 vCPUs (AMD EPYC 9755).", "tighter LDA relaxations of the phases in our DFT code (96 atoms): 215 s on 8 vCPUs (AMD EPYC 9755).", "LDA single points in our DFT code, with a search for lower electronic states (96 atoms): 212 s on 8 vCPUs (AMD EPYC 9755).", "HSE06 single points in our DFT code, with a search for lower electronic states (96 atoms): 59 s on one H100."]}